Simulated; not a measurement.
{"formula": "V3S4", "space_group": "P6_3/m", "property": "vacancy", "of": {"defect": "S vacancy", "site": ["S", "6h", 0.3551, 0.3091, 0.25], "charge": 0}, "method": {"name": "r²SCAN supercell, relaxed in a fixed cell", "program": "dft", "known_error": "In 25 pure metals the vacancy's energy was 0.3 eV from the measured one on average and up to 1.1 eV off; no alloy or metallic compound was checked, and of magnetic compounds only two oxides, whose O vacancies were 0.3 and 0.9 eV too high."}, "notes": ["It is in an antiferromagnetic supercell of 56 atoms that repeats every 9.9 Å.", "In the compound the chemical potential of S is at most its element's, and wherever it is lower, the vacancy costs less by as much.", "An element's sites are numbered in the order in which the structure lists them.", "The remaining notes are on the crystal's structure and ground state.", "A real form can lie above another if it is made at high pressure or temperature. DFT can also misrank two forms, as r²SCAN puts rutile above anatase, and hcp Co above bcc.", "r²SCAN can give a metal moments that are too large, or that the real one lacks, and can choose the wrong order.", "r²SCAN's large moments on V made several metals' volumes over 5% too large in our tests."], "caution": "The crystal's structure or ground state is in some doubt; see the notes after the results.", "structure": {"cell": {"a": 9.297, "c": 3.442}, "sites": [["V", "6h", 0.4857, 0.1306, 0.25], ["S", "2c", "1/3", "2/3", 0.25], ["S", "6h", 0.3551, 0.3091, 0.25]], "relaxed_in": "r²SCAN", "starting_structure": "a measured one from the Crystallography Open Database"}, "values": {"formation_energy_with_its_atom_put_in_its_element_eV": 3.32, "the_same_with_no_atom_moved_eV": 3.72, "element_as": "orthorhombic S₈ (space group Fddd)", "change_of_net_moment_muB": 1.0}, "ground_state": {"method": "r²SCAN", "program": "dft", "energy_above_hull_meV_per_atom": 47, "magnetic_order": "antiferromagnetic"}, "notes_on_the_results": {"notes": ["Of the sites that DFT relaxed, the cheapest is S2.", "Relaxing moves the nearest atoms: 4 V by 0.24 Å outwards on average.", "A learned potential (PET-OMat) gave DFT its first guesses, and found no other low minimum by pushing the atoms around this vacancy. From the undistorted crystal, DFT reached the same energy. Also relaxed: another S2, at the same energy (its largest move is V's 0.22 Å); S1, 0.02 eV higher (its largest move is V's 0.15 Å); a third S2, 0.19 eV higher (its largest move is V's 0.22 Å). Part of that comparison is only on the relaxation's coarser k-points.", "The remaining notes are on the crystal's structure and ground state.", "Its volume ends 8% larger than in the measured structure from which it began, which is beyond the usual error.", "The crystal lies 47 meV per atom above another structure of this formula, a measured one (COD 1537894) in space group C2/m.", "A non-collinear magnetic order, of which none was calculated, is likely to be lower.", "In its magnetic order, a distortion strains the crystal by up to 0.8% and shifts atoms by up to 0.04 Å, which is averaged out in the structure that is given.", "The ground state's bands, in r²SCAN, touch or overlap only slightly, and that functional can close a real gap."]}, "run_times": {"this_property": ["The learned potential PET-OMat, relaxations of a supercell with a vacancy (55 atoms, 4 defect positions): 60 s on 16 vCPUs (AMD EPYC).", "r²SCAN relaxation in a fixed cell, 6 runs (18 k-points, spin-polarised): from 2.0 min (55 atoms, 6 steps) to 3.2 min (55 atoms, 7 steps) on 16 vCPUs (AMD EPYC), summing to 16 min.", "r²SCAN single point, 9 runs (spin-polarised): from 14 s (28 atoms, 36 k-points) to 11 min (55 atoms, 175 k-points) on 16 vCPUs (AMD EPYC), summing to 38 min.", "Together these used 15 vCPU-hours.", "Its runs, timed or not, include those on the perfect crystal, but not any shared ones behind its element's energy."]}}